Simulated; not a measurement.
{"formula": "Ca2Pt3O8", "space_group": "R-3m", "property": "point defect", "of": {"defect": "O vacancy", "site": ["O", "6c", 0, 0, 0.1045]}, "method": {"name": "DD-RSH-CAM supercell at one k-point, with the atoms held where r²SCAN left them after a search in PBEsol, and corrected for its size", "program": "VASP 6.6.1, with our DFT code for the band gap and the permittivities, and pydefect 0.10.1 for the correction", "known_error": "Seven anion vacancies' levels were 0.2 eV from measured ones on average."}, "notes": ["Each charge's spin was chosen at a k-point that splits degenerate levels, and in PBEsol unless another came close there, so a higher one may be the true one.", "The remaining notes are on the crystal's structure and ground state.", "In our tests on compounds of Rh, Ir, Pd, Pt or Au with oxygen or a halogen, the gap in r²SCAN was typically 30 to 50% narrower than HSE06's, which may itself be too wide."], "caution": "Some of these results are doubtful; see the notes after them.", "structure": {"cell": {"a": 6.223, "c": 15.366}, "sites": [["Ca", "6c", 0, 0, 0.3548], ["Pt", "9d", 0.5, 0, 0.5], ["O", "6c", 0, 0, 0.1045], ["O", "18h", 0.149, 0.851, 0.2377]], "relaxed_in": "r²SCAN", "starting_structure": "a measured one from the Crystallography Open Database"}, "values": {"host_band_gap_eV": 4.17, "stable_charges": [0, -1, -2], "further_charges_may_be_stable": true, "transition_levels": [{"charges": "0/-1", "above_valence_band_eV": 2.12, "below_conduction_band_eV": 2.05}, {"charges": "-1/-2", "above_valence_band_eV": 2.6, "below_conduction_band_eV": 1.57}]}, "ground_state": {"method": "r²SCAN", "program": "our DFT code", "energy_above_hull_meV_per_atom": 0, "magnetic_order": "none"}, "notes_on_the_results": {"notes": ["Charges from +2 to −4 were calculated, in a supercell of 78 atoms whose images lie 10.8 Å apart. There, at one mean-value k-point, away from Γ, VASP relaxed 19 defect structures with PBEsol, and then, with r²SCAN, the best at each charge that the defect held. A relaxation stops, often at its first step in the second functional, once it is predicted to gain under 4 meV more in the first or 8 meV in the second, and that gain is counted. One that runs out of steps may have up to 50 meV left. The size correction (after Kumagai and Oba) uses a static permittivity of 7.4 to 9.5 by axis. Of two sites it is on the one that is lowest at a charge of +2, by 0.60 eV in PBEsol. Its other charges were started only there, and on another site its levels may differ.", "VASP then ran DD-RSH-CAM on five of the defect's structures and on the perfect cell, with the atoms held. Those are the states that were stable in r²SCAN or might become so, and the hybrid hasn't tested any other charge. The valence-band top is the perfect cell's highest level, moved by r²SCAN's step from its k-point to the true top, and the gap of 4.2 eV is DD-RSH-CAM's by our DFT code. These values leave out spin–orbit coupling, which widens the ground state's gap by 0.06 eV. DD-RSH-CAM's share of exact exchange falls from 100% at short range to 19% at long range, which is the inverse of the crystal's electronic permittivity, and is half way between at 0.3 Å. Where a band edge is made of d levels whose shell isn't full, DD-RSH-CAM's gap can be far too wide: by 1 to 3 eV in the monoxides from MnO to NiO (Liu et al., 2020, J. Phys.: Condens. Matter 32, 015502). In our tests it is 0.7 eV too wide in TiO₂, whose shell is empty, and in LiCoO₂, whose cobalt has no moment, it is 6.5 eV where HSE06 gives 4.2.", "The study in r²SCAN has these doubts. A charge more negative than −2 would be unusual for this defect, and isn't counted. Whether a charge more negative than −2 is stable isn't known, since that turns on an energy that this method can't give. The hybrid ran only on its structures, so a level beside a charge of −3 isn't settled here either.", "As the Fermi level rises through the gap, the defect's charge seems to go from 0 to −1, then −2, then −3, then −4. (0/−1) lies 2.12 eV above the valence-band top and 2.05 eV below the conduction-band bottom. (−1/−2) lies 2.60 eV above the valence-band top and 1.57 eV below the conduction-band bottom. (−2/−3) isn't settled, and came out 3.76 eV above the valence-band top and 0.41 eV below the conduction-band bottom. (−3/−4) isn't settled, and came out 4.15 eV above the valence-band top and 0.02 eV below the conduction-band bottom. No positive state was found to be stable in the gap.", "Counting from the valence-band top, the study from r²SCAN's energies, in HSE06's gap of 2.9 eV, has (0/−1) at 1.63 eV; (−1/−2) at 2.05 eV; (−2/−3) at 2.80 eV. That puts (0/−1) 1.28 eV, (−1/−2) 0.87 eV and (−2/−3) 0.12 eV below HSE06's conduction-band bottom. Not all of that study's levels are settled.", "At a charge of 0, its 3 nearest Pt (at first 2.03 Å away) move about 0.1 Å inwards. At a charge of −1, with one unpaired electron and 83% of the atoms' spin on three Pt and two O, its 3 nearest Pt (at first 2.03 Å away) move about 0.1 Å inwards. At a charge of −2, with two unpaired electrons and 68% of the atoms' spin on three Pt, its 3 nearest Pt (at first 2.03 Å away) move about 0.1 Å inwards. At a charge of −3, with one unpaired electron and 71% of the atoms' spin on two Pt, its 3 nearest Pt (at first 2.03 Å away) move about 0.1 Å inwards. At a charge of −4, its 3 nearest Pt (at first 2.03 Å away) move about 0.05 Å inwards.", "At a charge of −1, DD-RSH-CAM leaves a force of 1.3 eV/Å, net of any in the perfect cell, on an atom, so that state might gain up to some tenths of an eV by relaxing.", "That near the conduction-band bottom, and at so high a charge, (−3/−4) may not lie in the gap at all, given the error of the correction for the cell's size. At a charge of −3 or −4 the defect has more electrons than its kind usually holds. The extra electrons may be trapped on the host's atoms beside it, and no run shows whether they would be lower if trapped far away.", "In r²SCAN another spin lay about as low at a charge of −1. The hybrid wasn't run with that spin, so such a charge may be more stable than it seems here.", "The remaining notes are on the crystal's structure and ground state.", "Learned potentials relaxed some other structures of this formula and put them higher, and DFT didn't calculate them, so one may still be lower."]}, "run_times": {"this_property": ["Our DFT code, r²SCAN DFPT permittivity and Born charges with their ground state (13 atoms, 108 k-points, further k-points of its own for the field's response): 18 s on 16 vCPUs (AMD EPYC).", "Our DFT code, RPA@r²SCAN dielectric matrix at one q-point with its ground state (13 atoms, 4 k-points, 717 empty bands, 150 eV screening cutoff): 12 s on 16 vCPUs (AMD EPYC).", "Our DFT code, DD-RSH-CAM single point (13 atoms, 108 k-points): 56 s on 16 vCPUs (AMD EPYC).", "Our DFT code, DD-RSH-CAM's screened stand-in single point with band energies (13 atoms, 108 k-points, bands at 2 k-points): 75 s on 16 vCPUs (AMD EPYC).", "Our DFT code, r²SCAN single point (13 atoms, 4×4×4 k-mesh): 6 s on 4 vCPUs (AMD EPYC).", "Our DFT code, HSE06 single point with band energies (13 atoms, 108 k-points, bands at 2 k-points): 61 s on 16 vCPUs (AMD EPYC).", "Our DFT code, r²SCAN single point with band energies (13 atoms, 5×5×5 k-mesh, bands at 4 k-points): 7 s on 4 vCPUs (AMD EPYC).", "Our DFT code, r²SCAN DFPT Γ-point phonons, permittivity and Born charges with their ground state (13 atoms, 108 k-points, further k-points of its own for the field's response): 32 s on 16 vCPUs (AMD EPYC).", "pydefect, finite-size charge corrections, 25 runs: 2 to 4 s each on 4 vCPUs (AMD EPYC), summing to 56 s.", "Its runs, timed or not, include those on the perfect crystal, and the semilocal search for the defect's structures."]}}